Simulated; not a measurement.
{"formula": "La4Ni3O10", "space_group": "Cmce", "property": "sound speeds, the Debye temperature, and rough estimates of the thermal conductivity", "method": {"name": "Christoffel's equation for sound, starting from the crystal as relaxed in vdW-DF-cx", "program": "VASP 6.6.1", "in_general": "The elastic constants, from strained cells in the ground state's own method, give the speeds and the Debye temperature. Cahill's model gives the conductivity of a glass, and Slack's formula a rough one for the crystal, with no scattering calculated and the anharmonicity guessed from Poisson's ratio. In our test on 51 measured crystals, with r²SCAN's elastic constants, Slack's was typically off by a factor of 2.6, either way. The ground state's own program gives the stresses. Our own scripts fit the elastic constants to them, and apply the published formulas."}, "values": {"longitudinal_sound_speed_of_a_polycrystal_in_km/s": null, "shear_sound_speed_of_a_polycrystal_in_km/s": null, "Debye_mean_of_the_sound_speeds_in_km/s": null, "highest_sound_speed_in_any_direction_in_km/s": null, "lowest_sound_speed_in_any_direction_in_km/s": null, "acoustic_impedance_of_a_polycrystal_in_MRayl": null, "Debye_temperature_from_the_elastic_constants_in_K": null, "least_lattice_thermal_conductivity_at_300_K_by_Cahill's_model_in_W/(m_K)": null, "lattice_thermal_conductivity_at_300_K_by_Slack's_formula_in_W/(m_K)": null}, "structure": {"cell": {"a": 5.369, "b": 27.591, "c": 5.419}, "sites": [["La", "8f", 0, 0.067, 0.5002], ["La", "8f", 0, 0.198, 0.4923], ["Ni", "4a", 0, 0, 0], ["Ni", "8f", 0, 0.1395, 0.9984], ["O", "8e", 0.25, 0.0055, 0.25], ["O", "8e", 0.25, 0.1346, 0.25], ["O", "8e", 0.25, 0.3564, 0.25], ["O", "8f", 0, 0.0703, 0.9619], ["O", "8f", 0, 0.2157, 0.0259]], "relaxed_in": "vdW-DF-cx", "starting_structure": "a measured one from the Crystallography Open Database"}, "notes_on_the_results": {"notes": ["Sound, from the elastic constants by VASP's vdW-DF-cx: not settled, since a strained cell's calculation failed."]}, "run_times": {"this_calculation": ["The learned potential PET-OMat, finite-difference Hessian to precondition DFT's relaxation, 3 runs (34 atoms): 10 to 11 s each on 4 vCPUs (Intel Xeon), summing to 32 s.", "VASP, vdW-DF-cx relaxation in a fixed cell for the elastic constants, unfinished (34 atoms, 11×11×11 k-mesh): 5.0 h on 32 vCPUs (AMD EPYC).", "Together these used 160 vCPU-hours."]}}